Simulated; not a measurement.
{"formula": "Ca2WN3", "space_group": "P-1", "property": "large polarons", "method": {"name": "r²SCAN, by Fröhlich's model and Feynman's solution of it, from the band masses, the Born charges and the vibrations at Γ", "program": "dft", "known_error": "In our tests on six simple semiconductors and halides, the electrons' coupling lay within 20% of the value that follows from measurements in five (listed by Devreese, arXiv:cond-mat/0004497) and was half of it in CuCl (whose measured phonon we took from memory), and holes, edges of d or f bands and compounds of Pb, Bi or Po weren't tested."}, "notes": ["Spin–orbit coupling is left out. Where an edge is made of the levels of W, other than s levels, it can change that carrier's mass severalfold, and the other values change with the mass.", "Masses are in electron masses, at the polar phonons' energy from each band edge, and α is the Fröhlich coupling. The model leaves out short-range forces, which can trap a carrier whatever its α.", "Here k is in the reciprocal vectors of the cell that is given.", "The remaining notes are on the crystal's structure and ground state.", "The gap in r²SCAN is typically 20 to 30% too narrow, by our tests."], "caution": "Some of these results are doubtful; see the notes after them.", "values": {"electron_frohlich_coupling": 1.62, "electron_polaron_binding_meV": 75, "electron_polaron_mass_m_e": 1.2, "hole_frohlich_coupling": 2.72, "hole_polaron_binding_meV": 131, "hole_polaron_mass_m_e": 4.5, "mean_longitudinal_polar_phonon_meV": 45}, "structure": {"cell": {"a": 5.725, "b": 5.878, "c": 6.563, "alpha": 73.29, "beta": 69.71, "gamma": 63.51}, "sites": [["Ca", "2i", 0.0854, 0.195, 0.1843], ["Ca", "2i", 0.3549, 0.5631, 0.279], ["W", "2i", 0.3395, 0.0656, 0.6982], ["N", "2i", 0.0691, 0.3751, 0.7693], ["N", "2i", 0.3168, 0.8863, 0.4863], ["N", "2i", 0.4191, 0.82, 0.9334]], "relaxed_in": "r²SCAN", "starting_structure": "a guess, made by putting other elements into another crystal's structure, and relaxing or resizing it with learned potentials"}, "ground_state": {"method": "r²SCAN", "program": "dft", "energy_above_hull_meV_per_atom": 99, "magnetic_order": "none"}, "notes_on_the_results": {"notes": ["ε∞ is 6.12 and ε₀ is 14.9, and 1/ε∞ − 1/ε₀, as a mean over directions, is 0.0966. The longitudinal polar modes that screen most lie between 25 and 113 meV. One mean stands for them only roughly.", "Electrons, at a point near k = (0.07, −0.29, 0.2): the conductivity mass is 0.87, and α uses ⟨√m⟩² = 0.86. Summed over the polar modes, α is 1.62, and with a mean phonon of 45 meV the length √(ħ/2mω) is 9.9 Å. The polaron is bound by 74.7 meV, and its mass is 1.2.", "Holes, at a point near k = (−0.02, 0.38, 0.54): the conductivity mass is 2.1, and α uses ⟨√m⟩² = 2.5. Summed over the polar modes, α is 2.72, and with a mean phonon of 46 meV the length √(ħ/2mω) is 5.8 Å. The polaron is bound by 131 meV, and its mass is 4.5. With the band's anisotropy, the coupling adds to the polaron's mass, to first order, as α = 3.67 would in a round band. By direction and band, the masses run from about 0.85 to 12 or more, so one mass stands for them only roughly. So heavy a carrier, with so short a length, may really be a small polaron, which this model doesn't describe. The band is no ellipsoid, and by a rough estimate its warping could change the polaron's mass by a tenth to a fifth.", "Each band within 0.12 eV of an edge is calculated out to 0.4 Å⁻¹ from it, and interpolated smoothly between the calculated directions. The conductivity mass is from the carriers' mean squared speed in those bands, by Boltzmann's weights. Their kT is set to two fifths of the phonons' energy, so that a parabolic band's current would be carried at that energy.", "For the coupling and the range of masses, a band is taken as a parabola in each direction, which understates α and the polaron's mass where it flattens further out. Where it doesn't reach the phonons' energy, the parabola is fitted where it comes nearest to that, and is rough. In the coupling, a split-off band counts by its Boltzmann factor at 300 K, or is left out if it's over 0.04 eV away and flat in some direction. A polaron's mass is the conductivity mass times the factor that Feynman's whole solution gives for the ellipsoid that best fits its band.", "With so narrow a calculated gap, ε∞ and a light band's mass can be far off, and the polarons' values with them."]}, "run_times": {"this_property": ["r²SCAN DFPT Γ-point phonons, permittivity and Born charges with their ground state (12 atoms, 144 k-points, further k-points of its own for the field's response): 81 s on 16 vCPUs (Intel Xeon).", "r²SCAN single point with band energies, 2 runs (12 atoms, 48 k-points, bands at 393 k-points): 11 to 17 s each on 16 vCPUs (Intel Xeon).", "r²SCAN single point with band energies, 2 runs (12 atoms, 48 k-points, bands at 1 k-point): 11 to 15 s each on 4 vCPUs (Intel Xeon).", "Together these used 31 vCPU-minutes."]}}